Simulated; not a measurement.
{"formula": "TiTa3Mo4", "space_group": "P4/mmm", "property": "relaxed structure and formation energy", "method": {"name": "r²SCAN", "program": "dft", "known_error": "On alloys and other crystals with few anions or none in our tests, it missed measured formation enthalpies by 0.05 eV per atom and volumes by 1.5% on average. Its competing phases and elements may have used any of our builds. Put on one zero, their energies agreed within 0.13 meV per atom in nine of ten, but about one magnetic run in fifty ended in another state."}, "notes": ["A learned potential took the relaxation's first steps, and DFT finished it. No distortion of lower symmetry was looked for, except any that an order of spins or orbitals brings, so the crystal may be unstable against one.", "The values with spin–orbit coupling rest on a further run, with no atom moved. All the others leave it out.", "The hull is built from a list of measured and predicted phases of these elements, in the same method. Most of those were relaxed by a learned potential and then loosely by DFT, which in a few left the potential's cell as it was.", "In our tests the cohesive energies of 22 transition metals missed by 0.4 eV per atom on average, and a compound carries its elements' errors in proportion.", "The states at the Fermi level are averaged over about 0.1 eV.", "A label such as Ta1 counts that element's sites, in the structure's order.", "The formation energy is relative to ω-Ti (lower in r²SCAN than its usual form), bcc Ta and bcc Mo.", "Our list of phases has no other structure of this formula, so none was compared."], "structure": {"cell": {"a": 4.526, "c": 6.409}, "sites": [["Ti", "1a", 0, 0, 0], ["Ta", "1b", 0, 0, 0.5], ["Ta", "1c", 0.5, 0.5, 0], ["Ta", "1d", 0.5, 0.5, 0.5], ["Mo", "4i", 0, 0.5, 0.2498]], "relaxed_in": "r²SCAN", "before_relaxation": {"source": "a calculated one from the Alexandria database", "space_group": "P4/mmm", "cell": {"a": 4.549, "c": 6.422}, "sites": [["Ti", "1a", 0, 0, 0], ["Ta", "1b", 0, 0, 0.5], ["Ta", "1c", 0.5, 0.5, 0], ["Ta", "1d", 0.5, 0.5, 0.5], ["Mo", "4i", 0, 0.5, 0.2492]]}}, "values": {"formation_energy_eV_per_atom": -0.146, "energy_above_hull_meV_per_atom": 34, "cohesive_energy_eV_per_atom": 6.53, "band_gap_eV": 0.0, "states_at_fermi_level_per_eV_per_atom": 1.02, "unenhanced_sommerfeld_coefficient_mJ_per_K2_per_mol_of_atoms": 2.4, "density_g_per_cm3": 12.33, "volume_Å3_per_atom": 16.41, "magnetic_order": "none", "formation_energy_with_spin_orbit_eV_per_atom": -0.15, "band_gap_with_spin_orbit_eV": 0.0, "states_at_fermi_level_with_spin_orbit_per_eV_per_atom": 1.03, "dimensions_of_bonding": 3, "is_polar": false, "nearest_neighbours_Å": {"Ta–Mo": 2.77, "Ti–Mo": 2.77}, "neighbours": {"Ti": "8 Mo at 2.77 Å and 6 Ta at 3.20 Å", "Ta1": "8 Mo at 2.77 Å, 4 Ta at 3.20 Å and 2 Ti at 3.20 Å", "Ta2": "8 Mo at 2.77 Å, 4 Ti at 3.20 Å and 2 Ta at 3.20 Å", "Ta3": "8 Mo at 2.77 Å and 6 Ta at 3.20 Å", "Mo": "2 Ti at 2.77 Å, 6 Ta at 2.77 Å and 6 Mo (5 at 3.20 and 1 at 3.21 Å)"}, "lowest_mixture_of_other_formulas": [{"formula": "TaMo", "space_group": "Pm-3m", "share_of_atoms": 0.375, "formation_energy_eV_per_atom": -0.199, "structure_is_from": "OQMD"}, {"formula": "Ta2Mo3", "space_group": "I4/mmm", "share_of_atoms": 0.312, "formation_energy_eV_per_atom": -0.199, "structure_is_from": "Alexandria"}, {"formula": "Ti2TaMo2", "space_group": "R-3m", "share_of_atoms": 0.312, "formation_energy_eV_per_atom": -0.137, "structure_is_from": "Alexandria"}], "energy_above_that_mixture_meV_per_atom": 34}, "notes_on_the_results": {"notes": ["The relaxed crystal is itself among the listed phases, one from Alexandria.", "No lower state came from starting with parallel or opposed spins."]}, "run_times": {"relaxation_and_ground_state": ["The learned potential PET-MAD, first guess at the structure, which DFT may not use (8 atoms): 10 s on 4 vCPUs (AMD EPYC).", "r²SCAN single point, 14 runs (8 atoms): from 7 s (256 k-points, light settings) to 19 s (256 k-points, spin-polarised, light settings) on 4 vCPUs (AMD EPYC), summing to 3.0 min.", "r²SCAN relaxation (8 atoms, 256 k-points, 5 steps): 15 s on 4 vCPUs (AMD EPYC).", "r²SCAN relaxation (8 atoms, 640 k-points, 4 steps): 9 s on 16 vCPUs (AMD EPYC).", "r²SCAN single point with band energies (8 atoms, 360 k-points, bands at 160 k-points): 17 s on 4 vCPUs (AMD EPYC).", "r²SCAN single point with density of states (8 atoms, 245 k-points, 1,960-point k-mesh for the density of states): 12 s on 4 vCPUs (AMD EPYC).", "r²SCAN+SOC single point with density of states (8 atoms, 245 k-points, 1,960-point k-mesh for the density of states): 22 s on 16 vCPUs (AMD EPYC).", "Together these used 24 vCPU-minutes."]}}